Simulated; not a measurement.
{"series": "The cleavage of WC-type WC", "what_changes": "the plane", "about": "These values are gathered from the members' own records, and the series may have further members that aren't given here. A pair of members is compared in the methods that have both. The methods disagree on it if two put it in opposite orders, each by more than any stated margin, and it's otherwise too close to tell if one is within that margin. Signs are counted likewise. A percentage is null where the mean size is within the margin. Agreement between methods doesn't show that they're right.", "quantities": [{"quantity": "the lowest relaxed work of separation, in J/m²", "methods_and_checks": ["The work of separation is the energy to part the crystal at a cut, per unit area, and so is the sum of the two new faces' energies. The rigid one moves the two sides apart with no atom relaxed, and the traction is its slope with the opening. r²SCAN relaxed a member in VASP 6.6.1 (a patched build), and any other functional is a single point on its structures, strained to its own lattice but for HSE06 and r²SCAN+rVV10. The main method missed its check against published measurements, most of them taken from abstracts or at second hand: Griffith's toughness was off by 64% (1.3 MPa√m) at the median of 12 measured planes of metallic crystals, and too low in 9, as plastic flow adds to the real one, and the order was right in 60% of the pairs whose measurements differ by over 30%. The plane of lowest toughness was one that is seen to cleave most readily in 36 of 47 crystals."], "members": [{"member": "(0 0 0 1)", "r2SCAN": 7.64, "PBEsol": 7.97, "RPBE": 6.55, "r2SCAN+rVV10": 8.45}, {"member": "(1 0 -1 0)", "r2SCAN": 7.42, "PBEsol": 7.6, "RPBE": 6.26, "r2SCAN+rVV10": 8.21}, {"member": "(1 1 -2 0)", "note": "From either of two starts, a single point for PBEsol's value kept under half the moments of the state that it repeats, so it may be another magnetic state's. r²SCAN gave the host's atoms at the faces moments of up to 0.15 μB, though the crystal isn't a magnet. It tends to overstate metals' magnetism.", "r2SCAN": 8.08, "PBEsol": 8.34, "RPBE": 7.02, "r2SCAN+rVV10": 8.86}, {"member": "(0 1 -1 2)", "note": "From either of two starts, a single point for PBEsol's value kept under half the moments of the state that it repeats, so it may be another magnetic state's. From either of two starts, a single point for RPBE's value kept under half the moments of the state that it repeats, so it may be another magnetic state's. r²SCAN gave the host's atoms at the faces moments of up to 0.43 μB, though the crystal isn't a magnet. It tends to overstate metals' magnetism.", "r2SCAN": 8.06, "PBEsol": 8.49, "RPBE": 7.02, "r2SCAN+rVV10": 8.87}], "agreement": {"margin": 0.03, "all methods": {"on_each_member's_sign": {"agree": 4, "disagree": 0}, "on_each_pair's_order": {"agree": 5, "disagree": 0, "too_close_to_tell": 1}}, "PBEsol against r2SCAN": {"on_each_member's_sign": {"agree": 4, "disagree": 0}, "on_each_pair's_order": {"agree": 5, "disagree": 0, "too_close_to_tell": 1}, "mean_difference": 0.3, "mean_absolute_difference_as_percent_of_the_mean_size": 3.8, "mean_absolute_difference_in_changes_between_members_as_percent_of_their_mean_size": 34.2}, "RPBE against r2SCAN": {"on_each_member's_sign": {"agree": 4, "disagree": 0}, "on_each_pair's_order": {"agree": 5, "disagree": 0, "too_close_to_tell": 1}, "mean_difference": -1.09, "mean_absolute_difference_as_percent_of_the_mean_size": 13.9, "mean_absolute_difference_in_changes_between_members_as_percent_of_their_mean_size": 16.2}, "r2SCAN+rVV10 against r2SCAN": {"on_each_member's_sign": {"agree": 4, "disagree": 0}, "on_each_pair's_order": {"agree": 5, "disagree": 0, "too_close_to_tell": 1}, "mean_difference": 0.797, "mean_absolute_difference_as_percent_of_the_mean_size": 10.2, "mean_absolute_difference_in_changes_between_members_as_percent_of_their_mean_size": 4.6}}}, {"quantity": "the rigid work of separation, in J/m²", "methods_and_checks": ["The work of separation is the energy to part the crystal at a cut, per unit area, and so is the sum of the two new faces' energies. The rigid one moves the two sides apart with no atom relaxed, and the traction is its slope with the opening. r²SCAN relaxed a member in VASP 6.6.1 (a patched build), and any other functional is a single point on its structures, strained to its own lattice but for HSE06 and r²SCAN+rVV10. The main method missed its check against published measurements, most of them taken from abstracts or at second hand: Griffith's toughness was off by 64% (1.3 MPa√m) at the median of 12 measured planes of metallic crystals, and too low in 9, as plastic flow adds to the real one, and the order was right in 60% of the pairs whose measurements differ by over 30%. The plane of lowest toughness was one that is seen to cleave most readily in 36 of 47 crystals."], "members": [{"member": "(0 0 0 1)", "r2SCAN": 12.4, "PBEsol": 12.53, "RPBE": 10.95, "r2SCAN+rVV10": 13.17}, {"member": "(1 0 -1 0)", "r2SCAN": 8.62, "PBEsol": 8.69, "RPBE": 7.48, "r2SCAN+rVV10": 9.38}, {"member": "(1 1 -2 0)", "note": "From either of two starts, a single point for PBEsol's value kept under half the moments of the state that it repeats, so it may be another magnetic state's. r²SCAN gave the host's atoms at the faces moments of up to 0.15 μB, though the crystal isn't a magnet. It tends to overstate metals' magnetism.", "r2SCAN": 9.2, "PBEsol": 9.38, "RPBE": 8.05, "r2SCAN+rVV10": 9.98}, {"member": "(0 1 -1 2)", "note": "From either of two starts, a single point for PBEsol's value kept under half the moments of the state that it repeats, so it may be another magnetic state's. From either of two starts, a single point for RPBE's value kept under half the moments of the state that it repeats, so it may be another magnetic state's. r²SCAN gave the host's atoms at the faces moments of up to 0.43 μB, though the crystal isn't a magnet. It tends to overstate metals' magnetism.", "r2SCAN": 10.73, "PBEsol": 11.01, "RPBE": 9.47, "r2SCAN+rVV10": 11.53}], "agreement": {"margin": 0.03, "all methods": {"on_each_member's_sign": {"agree": 4, "disagree": 0}, "on_each_pair's_order": {"agree": 6, "disagree": 0}}, "PBEsol against r2SCAN": {"on_each_member's_sign": {"agree": 4, "disagree": 0}, "on_each_pair's_order": {"agree": 6, "disagree": 0}, "mean_difference": 0.165, "mean_absolute_difference_as_percent_of_the_mean_size": 1.6, "mean_absolute_difference_in_changes_between_members_as_percent_of_their_mean_size": 5.3}, "RPBE against r2SCAN": {"on_each_member's_sign": {"agree": 4, "disagree": 0}, "on_each_pair's_order": {"agree": 6, "disagree": 0}, "mean_difference": -1.25, "mean_absolute_difference_as_percent_of_the_mean_size": 12.2, "mean_absolute_difference_in_changes_between_members_as_percent_of_their_mean_size": 8.1}, "r2SCAN+rVV10 against r2SCAN": {"on_each_member's_sign": {"agree": 4, "disagree": 0}, "on_each_pair's_order": {"agree": 6, "disagree": 0}, "mean_difference": 0.778, "mean_absolute_difference_as_percent_of_the_mean_size": 7.6, "mean_absolute_difference_in_changes_between_members_as_percent_of_their_mean_size": 1.0}}}, {"quantity": "the peak of the rigid traction, in GPa", "methods_and_checks": ["The work of separation is the energy to part the crystal at a cut, per unit area, and so is the sum of the two new faces' energies. The rigid one moves the two sides apart with no atom relaxed, and the traction is its slope with the opening. r²SCAN relaxed a member in VASP 6.6.1 (a patched build), and any other functional is a single point on its structures, strained to its own lattice but for HSE06 and r²SCAN+rVV10. The main method missed its check against published measurements, most of them taken from abstracts or at second hand: Griffith's toughness was off by 64% (1.3 MPa√m) at the median of 12 measured planes of metallic crystals, and too low in 9, as plastic flow adds to the real one, and the order was right in 60% of the pairs whose measurements differ by over 30%. The plane of lowest toughness was one that is seen to cleave most readily in 36 of 47 crystals."], "members": [{"member": "(0 0 0 1)", "r2SCAN": 98.8, "PBEsol": 98.7, "RPBE": 89.5, "r2SCAN+rVV10": 100.5}, {"member": "(1 0 -1 0)", "r2SCAN": 67.5, "PBEsol": 69.0, "RPBE": 61.4, "r2SCAN+rVV10": 69.6}, {"member": "(1 1 -2 0)", "note": "From either of two starts, a single point for PBEsol's value kept under half the moments of the state that it repeats, so it may be another magnetic state's. r²SCAN gave the host's atoms at the faces moments of up to 0.15 μB, though the crystal isn't a magnet. It tends to overstate metals' magnetism.", "r2SCAN": 70.8, "PBEsol": 71.7, "RPBE": 64.2, "r2SCAN+rVV10": 72.8}, {"member": "(0 1 -1 2)", "note": "From either of two starts, a single point for PBEsol's value kept under half the moments of the state that it repeats, so it may be another magnetic state's. From either of two starts, a single point for RPBE's value kept under half the moments of the state that it repeats, so it may be another magnetic state's. r²SCAN gave the host's atoms at the faces moments of up to 0.43 μB, though the crystal isn't a magnet. It tends to overstate metals' magnetism.", "r2SCAN": 83.3, "PBEsol": 84.6, "RPBE": 75.8, "r2SCAN+rVV10": 85.3}], "agreement": {"margin": 0.3, "all methods": {"on_each_member's_sign": {"agree": 4, "disagree": 0}, "on_each_pair's_order": {"agree": 6, "disagree": 0}}, "PBEsol against r2SCAN": {"on_each_member's_sign": {"agree": 4, "disagree": 0}, "on_each_pair's_order": {"agree": 6, "disagree": 0}, "mean_difference": 0.9, "mean_absolute_difference_as_percent_of_the_mean_size": 1.2, "mean_absolute_difference_in_changes_between_members_as_percent_of_their_mean_size": 4.9}, "RPBE against r2SCAN": {"on_each_member's_sign": {"agree": 4, "disagree": 0}, "on_each_pair's_order": {"agree": 6, "disagree": 0}, "mean_difference": -7.37, "mean_absolute_difference_as_percent_of_the_mean_size": 9.2, "mean_absolute_difference_in_changes_between_members_as_percent_of_their_mean_size": 9.9}, "r2SCAN+rVV10 against r2SCAN": {"on_each_member's_sign": {"agree": 4, "disagree": 0}, "on_each_pair's_order": {"agree": 6, "disagree": 0}, "mean_difference": 1.95, "mean_absolute_difference_as_percent_of_the_mean_size": 2.4, "mean_absolute_difference_in_changes_between_members_as_percent_of_their_mean_size": 1.1}}}, {"quantity": "Griffith's toughness at its least, in MPa√m", "methods_and_checks": ["The work of separation is the energy to part the crystal at a cut, per unit area, and so is the sum of the two new faces' energies. The rigid one moves the two sides apart with no atom relaxed, and the traction is its slope with the opening. r²SCAN relaxed a member in VASP 6.6.1 (a patched build), and any other functional is a single point on its structures, strained to its own lattice but for HSE06 and r²SCAN+rVV10. The main method missed its check against published measurements, most of them taken from abstracts or at second hand: Griffith's toughness was off by 64% (1.3 MPa√m) at the median of 12 measured planes of metallic crystals, and too low in 9, as plastic flow adds to the real one, and the order was right in 60% of the pairs whose measurements differ by over 30%. The plane of lowest toughness was one that is seen to cleave most readily in 36 of 47 crystals."], "members": [{"member": "(0 0 0 1)", "r2SCAN": 2.57}, {"member": "(1 0 -1 0)", "r2SCAN": 2.21}, {"member": "(1 1 -2 0)", "note": "From either of two starts, a single point for PBEsol's value kept under half the moments of the state that it repeats, so it may be another magnetic state's. r²SCAN gave the host's atoms at the faces moments of up to 0.15 μB, though the crystal isn't a magnet. It tends to overstate metals' magnetism.", "r2SCAN": 2.3}, {"member": "(0 1 -1 2)", "note": "From either of two starts, a single point for PBEsol's value kept under half the moments of the state that it repeats, so it may be another magnetic state's. From either of two starts, a single point for RPBE's value kept under half the moments of the state that it repeats, so it may be another magnetic state's. r²SCAN gave the host's atoms at the faces moments of up to 0.43 μB, though the crystal isn't a magnet. It tends to overstate metals' magnetism.", "r2SCAN": 2.54}]}]}